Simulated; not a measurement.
{"fragment": "Cp", "formula": "C5H5", "abbreviations": {"Cp": "cyclopentadienyl, C5H5"}, "face": "Pt(111)", "about": "Part of a network of reactions for the thermal atomic layer deposition of Pt on itself. The slab was cut from the crystal at rev-vdW-DF2's lattice (a = 3.954 Å), and is 6.8 Å thick, with its lowest 50% of atoms held. In rev-vdW-DF2's tests of this slab with Cl, CO and an adatom, a finer k-mesh than the energies' moved an energy of adsorption by up to 0.02 eV (1.5%), a wider cell (where the site was the same) by 0.03 eV (1.7%), and more held layers by 0.04 eV (2.7%), where the percentages are of those energies' mean size.", "method": "Plane-wave PAW DFT. rev-vdW-DF2 made the structures and vibrations, from starts that learned potentials proposed, and r²SCAN+rVV10, optB88-vdW and RPBE are single points on those structures. optB88-vdW is close kin to rev-vdW-DF2, so their agreement shows little, and RPBE has no dispersion, so it binds large fragments too weakly. A star marks what is adsorbed. Each fragment is alone in its cell on a clean face, where a film that grows is crowded and rough. Energies are electronic, with no zero-point energy unless they say so. The slab is Pt76, with its lowest 38 atoms held, in a cell of 1.29 nm² by 22.5 Å, with a dipole correction. Its k-mesh is 2×2 shifted for structures and 3×3 shifted for energies, which are extrapolated from a Gaussian smearing of 0.2 eV. Each energy had a search for lower electronic states. rev-vdW-DF2's also tested for a magnet, and the other methods have spin only where it found one. Free molecules and solids were relaxed in rev-vdW-DF2 too, in cells and meshes of their own, and each method has one cutoff for them and the slab. Atoms count as bonded within 1.22 times the sum of their covalent radii plus 0.1 Å, and hollows of different stacking aren't told apart. Wavenumbers are with the slab held still, so by the reduced mass the stretch of a bond to one of its atoms is too low, by up to about half where that atom is much the lighter.", "search": "The learned potential PET-MAD relaxed 112 starts, which were made by docking it at random sites. It then tried 96 changes to the lowest. Another learned potential relaxed 144 more starts. DFT relaxed 3 of the proposed structures.", "known_errors": ["Against 9 binding energies of H, O and small molecules on Ru, Rh and Ir, derived from measurements, the mean absolute error was 0.33 eV (29% of the mean size) in rev-vdW-DF2, 0.49 (43%) in r²SCAN+rVV10, 0.33 (29%) in optB88-vdW and 0.29 (25%) in RPBE. In rev-vdW-DF2, all of them were too strong. RPBE's error is mostly that of NH₃ and two alkanes, which it binds too weakly or not at all. In rev-vdW-DF2, 7 differences between them of over 0.2 eV (0.61 on average) were 25% off, and 100% had the right sign. So rev-vdW-DF2 missed our pass mark (0.2 eV and 25%, with differences under 50% off and 85% right in sign). Trends between faces are barely tested. No measured case had a halogen, a precursor or a large ligand, or was on Mo or a compound.", "A random 75 early fragments were searched again, about three times as hard and from another seed. In rev-vdW-DF2 that found a state over 0.1 eV lower (3% of a mean formation energy) in 6 of them, by at most 0.8 eV. The larger ones among them had had about 50 to 65 starts on PET-MAD, where later ones have 112."], "first_starts_that_became_something_else_on_PET-MAD": {"cyclo[CCHCHCHCH]* + H*": 6, "cyclo[CCH2CHCHCH]*": 4}, "formation_energy_eV": {"reaction": "5 CH4(g) → (Cp)* + 7.5 H2(g)", "rev-vdW-DF2": 3.92, "r²SCAN+rVV10": 4.27, "optB88-vdW": 4.04, "RPBE": 5.93, "range": "2.01 eV, 44% of their mean size (0.35 eV without RPBE)", "signs": "agree"}, "in_rev-vdW-DF2": {"bonded": "C to 1 Pt (×5)", "bonds_to_the_slab_Å": {"C1–Pt(s)": [2.2], "C3–Pt(s)": [2.17], "C5–Pt(s)": [2.07], "C7–Pt(s)": [2.18], "C9–Pt(s)": [2.2]}, "own_bonds_Å": {"C1–C3": 1.48, "C3–C5": 1.51, "C5–C7": 1.51, "C1–C9": 1.43, "C7–C9": 1.47}, "bader_charge_e": 0.13, "bader_charges_e": {"C1": -0.05, "C3": -0.05, "C5": -0.05, "C7": -0.05, "C9": -0.05}, "work_function_eV": {"clean": 5.95, "with_it": 4.97}, "d_band_centre_of_the_bonded_atoms_when_clean_eV": -2.18, "largest_move_of_a_slab_atom_Å": 0.24, "wavenumbers_cm-1": "162 163 185 343 384 429 571 635 725 748 824 827 856 887 912 930 939 969 1003 1044 1195 1219 1251 1321 1344 3009 3010 3032 3089 3100", "structure_Å": "C1 0.00 0.00 2.17; H2 1.03 0.01 2.52; C3 -0.80 -1.24 2.07; H4 -0.56 -2.07 2.74; C5 -2.23 -0.78 1.99; H6 -2.97 -1.33 2.58; C7 -2.27 0.73 2.07; H8 -3.01 1.19 2.74; C9 -0.86 1.15 2.18; H10 -0.56 2.13 2.52; Pt(s) -0.19 0.77 0.12; Pt(s) -0.11 -2.09 0.19; Pt(s) -2.69 -1.10 -0.01; Pt(s) -2.89 1.66 0.20"}, "run_times": ["a search for a fragment's poses with the learned potential PET-MAD (86 atoms): 462 s on 16 vCPUs (AMD EPYC).", "relaxations with a learned potential, and not DFT (86 atoms): 18 s on one shared H100.", "rev-vdW-DF2 relaxation of a slab, 4 runs (76 to 86 atoms): 75 to 152 s each on 16 vCPUs (AMD EPYC, Intel Xeon).", "rev-vdW-DF2 single point on a slab, with a search for lower electronic states, 3 runs (76 to 86 atoms): 46 to 482 s each on 16 vCPUs (AMD EPYC, Intel Xeon).", "r²SCAN+rVV10 single point on a slab, with a search for lower electronic states, 2 runs (76 to 86 atoms): 208 to 297 s each on 16 vCPUs (AMD EPYC).", "optB88-vdW single point on a slab, with a search for lower electronic states, 2 runs (76 to 86 atoms): 71 to 77 s each on 16 vCPUs (AMD EPYC).", "RPBE single point on a slab, with a search for lower electronic states, 2 runs (76 to 86 atoms): 59 to 78 s each on 16 vCPUs (AMD EPYC).", "rev-vdW-DF2 force constants of an adsorbate by finite differences in the DFT code, 2 runs (86 atoms): 583 to 661 s each on 16 vCPUs (AMD EPYC)."]}